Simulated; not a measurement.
{"formula": "Ti2NiIr", "space_group": "Fm-3m", "property": "surface energy and work function", "of": {"face": "(1 1 0)", "termination": "Ti2NiIr, with Ti2NiIr at 2.16 Å beneath it as cut"}, "method": {"name": "r²SCAN on a slab", "program": "dft", "known_error": "In our r²SCAN tests, work functions were 0.2 eV too low on average and up to 0.7 (37 faces of 16 crystals), and five elements' mean surface energies within 21% of measurement; compounds' are untested."}, "notes": ["The slab has no spin, so any moment that Ni would take up at the face is left out.", "The surface stress is rough: in our test on one face of a metal, it went from 0.8 to 1.9 N/m with the mesh and the thickness.", "The cut breaks 15.2 Ni–Ir (3.05 Å), 15.2 Ti–Ir (2.64 Å), 15.2 Ti–Ni (2.64 Å) and 15.2 Ti–Ti (3.05 Å) bonds per nm², for the two new faces together.", "The slab is bare and stoichiometric. A learned potential (PET-OMat) chose its cut and starting positions, from which r²SCAN relaxed it, with its middle held. A reconstruction may have been missed, and no other thickness was tried.", "The values leave out spin–orbit coupling."], "structure": {"cell": {"a": 6.099}, "sites": [["Ti", "8c", 0.25, 0.25, 0.25], ["Ni", "4a", 0, 0, 0], ["Ir", "4b", 0.5, 0.5, 0.5]], "relaxed_in": "r²SCAN", "starting_structure": "a calculated one from the Alexandria database", "slab": {"atoms": 28, "thickness_A": 15.1, "surface_cell": {"a": 4.31, "b": 6.1, "gamma": 90.0}}}, "values": {"surface_energy_J_per_m2": 1.82, "work_function_eV": 4.12, "tensile_surface_stress_averaged_over_directions_N_per_m": 3.5, "outer_atoms_move_out_from_slab_middle_A": {"Ti": 0.09, "Ni": -0.26, "Ir": -0.18}}, "ground_state": {"method": "r²SCAN", "program": "dft", "energy_above_hull_meV_per_atom": 37, "magnetic_order": "none"}, "run_times": {"this_property": ["The learned potential PET-OMat, first guess at the structure, which DFT may not use (4 atoms): 9 s on 4 vCPUs (AMD EPYC).", "The learned potential PET-OMat, screening and relaxations of candidate slabs, 3 runs (at most 112 atoms): from 37 s (1 face) to 1.7 min (8 faces) on 16 vCPUs, summing to 2.9 min.", "r²SCAN relaxation in a fixed cell, 5 runs (cell with vacuum): from 22 s (28 atoms, 54 k-points, 5 steps) to 1.7 min (40 atoms, 45 k-points, 6 steps) on 16 vCPUs, summing to 4.2 min.", "r²SCAN single point, 6 runs: from 23 s (28 atoms, 117 k-points, cell with vacuum) to 2.2 min (40 atoms, 91 k-points, cell with vacuum) on 16 vCPUs, summing to 5.6 min.", "r²SCAN single point, 4 runs: from 42 s (4 atoms, 3,211 k-points) to 86 s (4 atoms, 3,627 k-points) on 4 vCPUs (Intel Xeon), summing to 4.0 min.", "Together these used 3.7 vCPU-hours.", "These runs were for 5 cuts of its faces together."]}}